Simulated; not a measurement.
{"material": "amorphous SiO₂/largely crystalline HfO₂ with an oxide layer of 50% Gd and 50% Yb", "family": "dipole layers between amorphous silica and largely crystalline hafnia", "design": {"dopant": "Gd", "codopant": "Yb", "share": 50}, "added_cations_1e14_per_cm2": {"Gd": 3.63, "Yb": 3.63}, "method": "Learned potentials made this structure. NEP89 quenched the two films, and PET-MAD relaxed them, and then, with every mass set to 25 u, melted the middle of the stack at 5000 K, held it at 3200 K for 4.5 ps, cooled it to 1400 K in 9 ps and then to 100 K, and relaxed it. r²SCAN in VASP at 420 eV (PAW, Γ point, dipole correction) then relaxed it for up to 12 steps, towards 0.12 eV/Å. Atoms tagged 0 stayed where the potentials put them, and those tagged 2 moved as one body. A threshold shift is the vacuum step of a blank, which is the same stack with a layer of HfO₂, less this stack's. The learned potential is poor for open 4f shells, so it melted Y in place of Gd, and only the DFT relaxation tells the two apart. There Gd is trivalent, with its 4f electrons held in the core, so their levels are left out of the gap. The learned potential is poor for open 4f shells, so it melted Lu in place of Yb, and only the DFT relaxation tells the two apart. There Yb is trivalent, with its 4f electrons held in the core, so their levels are left out of the gap. Our DFT code has no PAW file of Eu, Gd or Yb with 4f in the core, so VASP calculated these cells. The undoped ones are our DFT code's.", "check_against_measurements": "This method missed its check: for six elements, differences between mean shifts were 0.32 V off, where 0.25 was allowed and predicting no change gives 0.44. That supports a large change's direction, and not its size. The other quantities are unchecked. Measured with Gd alone, in other stacks: about −0.35 V from a cap of unknown dose, though +0.11 V without the gate's silicon overlayer (Caraveo-Frescas et al., Applied Physics Letters, 2012). No measured shift was compared for Yb.", "limits": "There is no silicon channel, gate metal or fixed charge, and the layer was put at the interface by hand. The potentials have no explicit long-range electrostatics. PET-MAD's energies favour large dipoles more than r²SCAN's do, so it probably exaggerates differences between layers. The slab's free faces can set its gap. The melt's height is fixed by an assumed volume for each oxide, which the added thickness mostly repeats.", "note": "This is one small glass. Its step scatters from glass to glass by 0.6 to 1.2 V, depending on the layer, so only the mean of many is a prediction. A state's shares are of its weight inside VASP's PAW spheres, and another division would give other shares.", "zero_of_the_shifts": "The blank only adds HfO₂ to HfO₂, which should shift nothing, yet its vacuum step lies 0.26 ± 0.05 V from that of the stack with no layer, for an unknown cause. So the zero of these shifts is unsure by about that much, and those from the blank were mostly more negative than the measured ones.", "threshold_shift_of_all_cells_V": {"mean": -0.424, "standard_error": 0.083, "cells": 128, "mean_from_the_stack_with_no_layer": -0.159}, "r2SCAN": {"vacuum_step_hafnia_less_silica_eV": -1.528, "slab_gap_eV": 4.031, "highest_filled_state_shares": {"O": 0.89, "Si": 0.0, "Hf": 0.02, "Gd": 0.04, "Yb": 0.05}, "lowest_empty_state_shares": {"O": 0.15, "Si": 0.0, "Hf": 0.85, "Gd": 0.0, "Yb": 0.0}, "threshold_shift_V": 0.132, "largest_force_left_eV_per_angstrom": 0.11, "dopants": {"Gd": {"effective_coordination_number": 5.88, "oxygen_bond_angstrom": 2.299, "share_of_its_oxygens_on_Si": 0.16, "share_of_its_oxygens_on_Hf": 0.84}, "Yb": {"effective_coordination_number": 4.2, "oxygen_bond_angstrom": 2.17, "share_of_its_oxygens_on_Si": 0.69, "share_of_its_oxygens_on_Hf": 0.31}}, "Si_O_Si_bridges": 41, "oxygens_on_one_Si": 14, "O_O_bonds": 0}, "structure_from_the_learned_potentials": {"cell_angstrom": [10.5, 10.5, 29.0], "elements": "O O Si O Si O O O O O Si Si O O O O O O O Si O O Si O O O O O Si O O O O Si O Si O Si O O Si O O O Si O O O Si O Si Si Si Si Si O O O O O O O O O Si Si Si Si O Si O Si O O O Hf O O O O O O O Hf Hf O O O O O Hf Hf O O O O O O Hf Hf O O Hf O Hf O O Hf Hf O Hf Hf O O Hf O Hf O O Hf O O O O O O Hf O Hf O O Hf O O O Hf O Hf Hf O O Hf Hf O Gd O O Gd Gd O O O O O Yb Gd O O Yb Yb O O Yb O", "tags": "11101100100001111100010011001010101110101001101101000000001100000111111121221212111222211121221111211111122112211222122221212222112211121122211211111111111111111111", "positions_angstrom": [[8.595, 1.461, 13.381], [10.274, 4.446, 9.496], [1.136, 0.722, 9.106], [2.556, 7.418, 8.6], [9.847, 4.939, 16.652], [0.622, 7.775, 13.831], [2.048, 0.667, 7.773], [3.734, 3.728, 5.839], [1.216, 9.672, 9.624], [0.396, 8.59, 7.555], [4.088, 7.032, 8.25], [5.14, 9.681, 6.72], [4.251, 5.845, 7.162], [8.489, 5.103, 17.62], [0.829, 10.099, 12.292], [7.07, 3.317, 12.24], [0.707, 7.188, 10.099], [3.071, 6.63, 11.467], [7.866, 5.01, 7.45], [4.957, 4.532, 6.524], [5.914, 10.472, 7.922], [8.385, 10.387, 8.764], [1.022, 4.642, 8.413], [4.654, 8.32, 7.46], [5.779, 0.397, 12.45], [6.654, 9.124, 10.223], [7.579, 8.41, 7.751], [7.849, 2.363, 8.19], [8.394, 2.348, 12.095], [9.134, 9.117, 5.678], [0.145, 10.244, 14.794], [1.551, 3.405, 7.501], [6.959, 4.255, 9.83], [1.189, 8.236, 8.903], [3.342, 0.527, 11.714], [10.044, 4.668, 11.133], [5.434, 7.565, 12.168], [7.139, 3.821, 8.27], [1.116, 5.031, 11.662], [9.204, 5.132, 5.307], [1.821, 6.104, 10.615], [6.347, 9.361, 5.645], [3.873, 10.435, 6.047], [2.249, 5.091, 9.388], [1.746, 0.895, 11.951], [7.524, 7.031, 5.564], [5.009, 4.948, 11.593], [10.268, 1.472, 8.703], [2.306, 0.413, 6.189], [1.494, 1.543, 10.458], [7.704, 5.474, 5.902], [7.001, 9.549, 8.745], [0.225, 5.644, 5.695], [2.143, 3.384, 5.959], [7.676, 8.526, 6.126], [5.615, 3.677, 7.741], [6.231, 4.824, 5.495], [2.024, 1.841, 5.456], [4.888, 6.703, 9.606], [8.295, 1.556, 10.678], [0.423, 7.21, 5.239], [0.58, 5.734, 7.289], [1.295, 9.807, 5.524], [1.266, 4.502, 5.13], [0.193, 8.676, 5.964], [4.705, 6.558, 11.225], [6.054, 3.791, 11.083], [8.718, 1.376, 9.126], [9.128, 5.813, 11.747], [4.683, 1.428, 11.884], [1.539, 2.062, 13.055], [0.017, 9.278, 13.461], [9.21, 6.888, 22.035], [5.933, 8.188, 17.784], [7.461, 9.64, 23.809], [5.713, 8.351, 23.429], [2.405, 2.946, 18.924], [2.215, 4.368, 21.845], [4.015, 0.327, 20.186], [3.964, 1.958, 23.868], [0.269, 4.251, 17.887], [4.348, 2.275, 13.279], [3.11, 9.841, 14.351], [9.217, 3.109, 23.433], [0.462, 0.524, 22.334], [5.718, 4.359, 21.848], [0.466, 1.958, 23.862], [3.838, 8.378, 19.339], [0.432, 0.291, 20.22], [5.826, 2.838, 18.816], [9.211, 8.352, 23.427], [10.211, 8.218, 17.294], [3.958, 9.642, 23.803], [7.462, 7.2, 23.855], [4.358, 7.311, 15.936], [2.182, 0.257, 18.045], [3.906, 5.449, 20.031], [7.312, 8.203, 19.921], [7.462, 5.768, 22.329], [9.21, 9.181, 19.868], [7.544, 0.19, 20.187], [1.158, 1.787, 16.164], [5.715, 9.51, 19.619], [9.13, 2.694, 19.447], [1.989, 0.02, 15.899], [3.96, 7.202, 23.855], [3.962, 4.397, 23.801], [2.082, 4.817, 19.22], [2.168, 9.661, 19.729], [0.458, 9.643, 23.799], [3.961, 5.771, 22.329], [7.45, 6.902, 18.337], [7.461, 5.406, 20.105], [7.466, 1.956, 23.87], [3.963, 0.524, 22.341], [0.464, 4.398, 23.796], [4.21, 6.988, 17.926], [5.716, 9.61, 21.85], [2.213, 6.89, 22.031], [5.717, 3.106, 23.435], [2.215, 1.638, 22.047], [9.046, 1.914, 16.801], [5.712, 6.884, 22.039], [2.449, 4.94, 14.48], [2.21, 9.614, 21.845], [9.215, 4.363, 21.845], [2.215, 3.11, 23.431], [5.716, 1.635, 22.054], [4.677, 0.445, 14.405], [5.725, 5.658, 18.105], [9.213, 1.638, 22.049], [7.464, 0.521, 22.342], [0.483, 5.443, 20.231], [2.538, 5.945, 17.638], [1.517, 8.643, 16.537], [2.211, 8.354, 23.424], [8.16, 7.788, 16.621], [5.676, 4.487, 19.744], [0.462, 5.773, 22.323], [7.467, 4.396, 23.804], [9.206, 9.613, 21.848], [9.301, 4.585, 19.555], [6.33, 7.955, 15.593], [0.463, 7.202, 23.851], [0.393, 1.827, 18.217], [9.644, 4.295, 15.195], [9.713, 3.284, 11.87], [2.161, 6.838, 15.251], [4.043, 1.561, 18.235], [0.747, 8.461, 19.129], [0.009, 6.407, 16.292], [7.217, 6.977, 14.195], [5.805, 0.245, 18.112], [6.177, 9.661, 14.712], [6.902, 9.056, 12.28], [7.639, 1.43, 18.306], [9.334, 7.235, 18.916], [5.076, 2.499, 10.737], [2.746, 3.806, 12.933], [9.196, 6.594, 13.677], [9.295, 9.973, 18.046], [9.003, 8.804, 13.018], [9.929, 2.076, 14.928], [3.914, 1.096, 16.091]]}, "structure_after_r2SCAN": {"cell_angstrom": [10.5, 10.5, 29.0], "elements": "O O Si O Si O O O O O Si Si O O O O O O O Si O O Si O O O O O Si O O O O Si O Si O Si O O Si O O O Si O O O Si O Si Si Si Si Si O O O O O O O O O Si Si Si Si O Si O Si O O O Hf O O O O O O O Hf Hf O O O O O Hf Hf O O O O O O Hf Hf O O Hf O Hf O O Hf Hf O Hf Hf O O Hf O Hf O O Hf O O O O O O Hf O Hf O O Hf O O O Hf O Hf Hf O O Hf Hf O Gd O O Gd Gd O O O O O Yb Gd O O Yb Yb O O Yb O", "tags": "11101100100001111100010011001010101110101001101101000000001100000111111121221212111222211121221111211111122112211222122221212222112211121122211211111111111111111111", "positions_angstrom": [[8.714, 1.532, 13.434], [10.308, 4.421, 9.528], [1.108, 0.723, 9.07], [2.556, 7.418, 8.6], [10.279, 5.163, 16.505], [0.91, 7.84, 13.698], [2.048, 0.667, 7.773], [3.734, 3.728, 5.839], [1.191, 9.683, 9.616], [0.396, 8.59, 7.555], [4.088, 7.032, 8.25], [5.14, 9.681, 6.72], [4.251, 5.845, 7.162], [8.925, 5.336, 17.471], [1.002, 10.206, 12.268], [7.141, 3.328, 12.232], [0.734, 7.195, 10.114], [3.136, 6.602, 11.456], [7.866, 5.01, 7.45], [4.957, 4.532, 6.524], [5.914, 10.472, 7.922], [8.366, 10.392, 8.847], [1.022, 4.642, 8.413], [4.654, 8.32, 7.46], [5.894, 0.322, 12.237], [6.648, 9.038, 10.195], [7.579, 8.41, 7.751], [7.849, 2.363, 8.19], [8.486, 2.383, 12.125], [9.134, 9.117, 5.678], [0.429, 10.233, 14.806], [1.551, 3.405, 7.501], [7.033, 4.307, 9.82], [1.189, 8.236, 8.903], [3.414, 0.611, 11.431], [10.122, 4.686, 11.163], [5.506, 7.501, 12.167], [7.139, 3.821, 8.27], [1.192, 5.047, 11.668], [9.204, 5.132, 5.307], [1.865, 6.118, 10.601], [6.347, 9.361, 5.645], [3.873, 10.435, 6.047], [2.266, 5.096, 9.374], [1.866, 0.996, 11.838], [7.524, 7.031, 5.564], [5.037, 4.893, 11.549], [10.253, 1.443, 8.586], [2.306, 0.413, 6.189], [1.433, 1.612, 10.384], [7.704, 5.474, 5.902], [7.001, 9.549, 8.745], [0.225, 5.644, 5.695], [2.143, 3.384, 5.959], [7.676, 8.526, 6.126], [5.615, 3.677, 7.741], [6.231, 4.824, 5.495], [2.024, 1.841, 5.456], [4.913, 6.683, 9.586], [8.443, 1.641, 10.686], [0.423, 7.21, 5.239], [0.58, 5.734, 7.289], [1.295, 9.807, 5.524], [1.266, 4.502, 5.13], [0.193, 8.676, 5.964], [4.766, 6.531, 11.196], [6.143, 3.773, 11.046], [8.738, 1.391, 9.115], [9.226, 5.862, 11.745], [4.808, 1.37, 11.681], [1.729, 2.171, 12.95], [0.247, 9.333, 13.422], [9.657, 7.095, 21.814], [6.354, 8.398, 17.606], [7.908, 9.848, 23.588], [6.16, 8.559, 23.208], [2.816, 3.167, 18.761], [2.662, 4.575, 21.624], [4.452, 0.548, 19.982], [4.411, 2.165, 23.647], [0.702, 4.463, 17.719], [4.545, 2.255, 13.075], [3.512, 10.001, 14.169], [9.664, 3.316, 23.212], [0.909, 0.731, 22.114], [6.165, 4.567, 21.628], [0.913, 2.165, 23.641], [4.267, 8.61, 19.149], [0.879, 0.501, 20.022], [6.276, 3.092, 18.626], [9.658, 8.56, 23.206], [10.66, 8.495, 17.031], [4.405, 9.849, 23.582], [7.909, 7.408, 23.635], [4.77, 7.477, 15.777], [2.615, 0.467, 17.834], [4.358, 5.67, 19.846], [7.761, 8.446, 19.706], [7.909, 5.976, 22.108], [9.67, 9.433, 19.633], [7.977, 0.416, 19.984], [1.545, 1.937, 15.898], [6.161, 9.732, 19.414], [9.56, 2.919, 19.272], [2.408, 0.186, 15.719], [4.406, 7.41, 23.634], [4.409, 4.605, 23.58], [2.524, 5.028, 19.069], [2.613, 9.88, 19.518], [0.905, 9.85, 23.579], [4.408, 5.978, 22.108], [7.902, 7.142, 18.144], [7.913, 5.651, 19.909], [7.913, 2.163, 23.649], [4.41, 0.731, 22.12], [0.911, 4.606, 23.576], [4.626, 7.202, 17.759], [6.163, 9.818, 21.63], [2.66, 7.098, 21.81], [6.164, 3.313, 23.215], [2.662, 1.845, 21.826], [9.497, 2.243, 16.577], [6.159, 7.092, 21.818], [2.821, 5.01, 14.36], [2.657, 9.821, 21.624], [9.662, 4.57, 21.625], [2.662, 3.317, 23.21], [6.162, 1.842, 21.833], [5.086, 0.577, 14.254], [6.17, 5.908, 17.927], [9.66, 1.846, 21.828], [7.911, 0.728, 22.121], [0.914, 5.682, 20.029], [3.002, 6.11, 17.482], [2.033, 8.805, 16.383], [2.658, 8.562, 23.204], [8.576, 7.949, 16.368], [6.133, 4.735, 19.541], [0.908, 5.98, 22.102], [7.914, 4.604, 23.583], [9.653, 9.821, 21.628], [9.738, 4.793, 19.381], [6.714, 8.095, 15.441], [0.91, 7.41, 23.63], [0.828, 2.041, 18.0], [10.028, 4.573, 15.019], [9.802, 3.346, 11.993], [2.592, 6.99, 15.041], [4.472, 1.815, 18.03], [1.186, 8.726, 18.881], [0.456, 6.626, 16.178], [7.458, 7.108, 13.982], [6.232, 0.451, 17.905], [6.55, 9.749, 14.497], [7.072, 8.933, 12.231], [8.073, 1.68, 18.071], [9.774, 7.544, 18.662], [5.261, 2.464, 10.576], [3.023, 3.893, 12.797], [9.476, 6.655, 13.653], [9.73, 10.235, 17.82], [9.242, 8.864, 12.983], [10.312, 2.297, 14.681], [4.307, 1.27, 15.9]]}, "run_times": ["melt and quench of 2 cells with the learned potential PET-MAD, 64 runs (164 atoms): 2,868 to 4,470 s each on 4 vCPUs (AMD EPYC, Intel Xeon).", "r²SCAN relaxation in VASP, 128 runs (164 atoms): 917 to 5,126 s each on 16 vCPUs (AMD EPYC, Intel Xeon).", "HSE06 single point in VASP, 4 runs (164 atoms): 1,371 to 2,022 s each on 16 vCPUs (AMD EPYC, Intel Xeon)."]}